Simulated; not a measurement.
{"formula": "MoRh3", "space_group": "P6_3/mmc", "property": "core-level shift in X-ray photoemission", "of": {"line": "Mo 3d", "reference": "molybdenum, in space group 229"}, "method": {"name": "r²SCAN without spin–orbit coupling, with a core electron lifted to the Fermi level on one atom in a supercell of 48 atoms, and the valence electrons relaxed (ΔSCF). Our own script subtracts the reference crystal's result", "program": "VASP 6.6.1", "known_error": "In our tests on 43 lines of metals it missed the measured shifts by 0.3 eV on average, and Pd's and Pt's in intermetallics were about 0.6 too high."}, "notes": ["A positive shift is a higher binding energy than the reference's. The initial-state part is from the level's depth in the ground state, and the screening part is positive where the hole is screened less well than in the reference. Satellites, vibrations and surfaces are left out.", "The level's depth is from the crystal's own cell, and the screening part from two runs of the supercell with the same settings, with the hole and without. There the hole's atom is a species of its own, and the others may have softer PAW files.", "The reference was calculated at its measured structure."], "structure": {"cell": {"a": 5.46, "c": 4.337}, "sites": [["Mo", "2c", "1/3", "2/3", 0.25], ["Rh", "6h", 0.8331, 0.6662, 0.25]], "relaxed_in": "r²SCAN", "starting_structure": "a measured one from the Crystallography Open Database"}, "values": {"binding_energy_from_the_fermi_level_eV": 228.36, "binding_energy_shift_eV": 0.46, "initial_state_part_eV": 0.71, "screening_part_eV": -0.26, "counted_from": "the Fermi level", "reference_counted_from": "the Fermi level"}, "ground_state": {"method": "r²SCAN", "program": "our DFT code", "energy_above_hull_meV_per_atom": 0, "magnetic_order": "none"}, "run_times": {"this_property": ["VASP, r²SCAN ground state with its core levels, 2 runs: 26 s (1 atom, 24×24×24 k-mesh) and 91 s (8 atoms, 972 k-points) on 16 vCPUs.", "VASP, r²SCAN ΔSCF core-level binding energy from a ground state and a core-hole run, 2 runs (4×4×4 k-mesh): 4.3 min (27 atoms) and 16 min (48 atoms) on 16 vCPUs (AMD EPYC).", "Together these used 6.0 vCPU-hours.", "Its runs, timed or not, include those on its reference."]}}